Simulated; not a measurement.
{"step": "CH2C(O)CHC(CH2)O* → CH2C(O)CHC(CH)O* + H*", "face": "Ru(10-11)", "about": "Part of a network of reactions for the thermal atomic layer deposition of Ru on itself. The slab was cut from the crystal at rev-vdW-DF2's lattice (a = 2.711, c = 4.276 Å), and is 6.5 Å thick, with its lowest 50% of atoms held. In rev-vdW-DF2 its surface energy is 10% above that of the lowest face that was tried, (0001). In rev-vdW-DF2's tests of this slab with Cl, CO and an adatom, a finer k-mesh than the energies' moved an energy of adsorption by up to 0.02 eV (1.0%), a wider cell (where the site was the same) by 0.008 eV (0.4%), and more held layers by 0.09 eV (4.8%), where the percentages are of those energies' mean size.", "method": "Plane-wave PAW DFT in our DFT code. rev-vdW-DF2 made the structures and vibrations, from starts that learned potentials proposed, and r²SCAN+rVV10, optB88-vdW and RPBE are single points on those structures. optB88-vdW is close kin to rev-vdW-DF2, so their agreement shows little, and RPBE has no dispersion, so it binds large fragments too weakly. A star marks what is adsorbed. Each fragment is alone in its cell on a clean face, where a film that grows is crowded and rough. Energies are electronic, with no zero-point energy unless they say so. The slab is Ru56, with its lowest 28 atoms held, in a cell of 0.93 nm² by 22.5 Å, with a dipole correction. Its k-mesh is 2×2 shifted for structures and 3×3 for energies, which are extrapolated from a Gaussian smearing of 0.2 eV. Each energy had a search for lower electronic states. rev-vdW-DF2's also tested for a magnet, and the other methods have spin only where it found one. Wavenumbers are with the slab held still, so by the reduced mass the stretch of a bond to one of its atoms is too low, by up to about half where that atom is much the lighter. Reactants and products are each at their lowest found, and apart, from runs that aren't among those timed here. Atoms count as bonded within 1.22 times the sum of their covalent radii plus 0.1 Å, and hollows of different stacking aren't told apart.", "search": "The learned potential PET-MAD began 18 scans and 40 guesses with the bonds half made, and refined the lowest, which it also tried at 24 other places. Another learned potential climbed from 32 copies of the lowest tops. DFT tried 2 of the lowest paths, and a lower one may exist. Moves between sites and conformers are taken to be faster than the step. One calculator jumped between all these structures, which is the likely cause of any warning on its trajectory's energy.", "known_errors": ["Against 15 barriers of small molecules on Ru, Rh, Ir and NiAl, derived from measurements (three are those of functionals that match molecular beams, one of them RPBE), the mean absolute error was 0.41 eV (46% of the mean size) in rev-vdW-DF2, 0.50 (55%) in r²SCAN+rVV10, 0.35 (39%) in optB88-vdW and 0.16 (18%) in RPBE. On average rev-vdW-DF2 put the 7 from the gas 0.56 eV (77%) too low, the 5 splittings on the surface 0.29 eV (31%) too low and the 3 recombinations 0.28 eV (22%) too high. In rev-vdW-DF2, 29 differences between them of over 0.2 eV (0.87 on average) were 58% off, and 86% had the right sign. So rev-vdW-DF2 missed our pass mark (0.2 eV and 25%, with differences under 50% off and 85% right in sign). RPBE met it. Trends between faces are barely tested. No measured case had a halogen, a precursor or a large ligand, or was on Mo or a silicide.", "A random 162 steps were searched again on PET-MAD alone, about three times as hard and from another seed. In rev-vdW-DF2 its top was over 0.1 eV lower (about 14% of a typical barrier) in 24, and that much higher in 11. Only 10 of the lower ones were converged saddles that lead to the products, and those were at most 0.5 eV lower.", "As a test of the program alone, VASP made r²SCAN+rVV10 single points on the same structures for 1099 steps of smaller fragments without spin. Its barriers differed from our DFT code's by a mean 0.004 eV (0.6% of their mean size), and by at most 0.03."], "outcome": "The top is a saddle that was converged on DFT's forces, with a negative curvature along its mode. DFT relaxations from its two sides gave the structures before and after it. Those could stop at 0.05 eV/Å, so either may be a shelf and no true minimum.", "top_above_the_reactants_eV": {"rev-vdW-DF2": 0.85, "r²SCAN+rVV10": 0.87, "optB88-vdW": 0.98, "RPBE": 1.03, "range": "0.18 eV, 19% of their mean size (0.13 eV without RPBE)"}, "reaction_energy_eV": {"rev-vdW-DF2": 0.13, "r²SCAN+rVV10": 0.07, "optB88-vdW": 0.28, "RPBE": 0.34, "range": "0.27 eV, 132% of their mean size (0.21 eV without RPBE)", "signs": "agree"}, "rates": {"about": "By transition-state theory, at kT/h over the highest in free energy of the top and the two sides, with no tunnelling, diffusion or count of equivalent paths. Where two fragments meet, a constant is per site, and is to be multiplied by both coverages. The adsorbate's atoms vibrate harmonically on a rigid slab, with imaginary modes and those under 50 cm⁻¹ raised to that, which understates the entropy of what is loosely bound.", "°C": [200, 300, 400], "forward": {"rev-vdW-DF2_zero_point_change_to_the_top_eV": -0.18, "rev-vdW-DF2_prefactor_over_the_top_at_300_°C_per_s": "1.0e+13", "log10_rate_constant_per_s": {"rev-vdW-DF2": [5.8, 7.1, 8.1], "r²SCAN+rVV10": [5.7, 7.0, 8.0], "optB88-vdW": [4.5, 6.0, 7.1], "RPBE": [3.9, 5.5, 6.7], "range": [1.9, 1.6, 1.4], "range_without_RPBE": [1.3, 1.1, 1.0]}}, "backward": {"rev-vdW-DF2_zero_point_change_to_the_top_eV": 0.0, "rev-vdW-DF2_prefactor_over_the_top_at_300_°C_per_s": "1.2e+13", "log10_rate_constant_per_s": {"rev-vdW-DF2": [5.3, 6.7, 7.7], "r²SCAN+rVV10": [4.6, 6.1, 7.2], "optB88-vdW": [5.7, 7.0, 7.9], "RPBE": [5.7, 7.0, 8.0], "range": [1.1, 0.9, 0.8], "range_without_RPBE": [1.1, 0.9, 0.7]}}}, "in_rev-vdW-DF2": {"apart": {"CH2C(O)CHC(CH2)O*": "C to 1 Ru (×4); O to 1 Ru; O to 2 Ru", "CH2C(O)CHC(CH)O*": "C to 2 Ru (×2); O to 1 Ru; C to 1 Ru (×3); O to 2 Ru", "H*": "H to 3 Ru"}, "along_the_path": {"before": {"eV_against_the_top_on_the_structures_mesh": -0.4, "parting_C1–H3_Å": 1.14, "bonded": "C to 2 Ru; C to 1 Ru (×4); O to 1 Ru; O to 2 Ru"}, "top": {"eV_against_the_top_on_the_structures_mesh": 0.0, "parting_C1–H3_Å": 1.6, "bonded": "C to 2 Ru; H to 1 Ru; C to 1 Ru (×4); O to 1 Ru; O to 2 Ru"}, "after": {"eV_against_the_top_on_the_structures_mesh": -0.64, "parting_C1–H3_Å": 2.75, "bonded": "C to 2 Ru; H to 2 Ru; C to 1 Ru (×4); O to 1 Ru; O to 2 Ru"}}, "at_the_top": {"bonds_to_the_slab_Å": {"C1–Ru(s)": [2.09, 2.12], "H3–Ru(s)": [1.68], "C4–Ru(s)": [2.29], "O5–Ru(s)": [2.1], "C6–Ru(s)": [2.17], "C8–Ru(s)": [2.47], "C9–Ru(s)": [2.19], "O12–Ru(s)": [2.13, 2.13]}, "own_bonds_Å": {"C1–C4": 1.49, "C4–O5": 1.36, "C4–C6": 1.45, "C6–C8": 1.45, "C8–C9": 1.44, "C8–O12": 1.36}, "bader_charge_e": -1.4, "bader_charges_e": {"C1": -0.27, "C4": 0.51, "O5": -1.0, "C6": -0.12, "C8": 0.49, "C9": -0.14, "O12": -1.02}, "work_function_eV": {"clean": 5.2, "with_it": 4.59}, "d_band_centre_of_the_bonded_atoms_when_clean_eV": -1.38, "largest_move_of_a_slab_atom_Å": 0.16, "wavenumbers_cm-1": "891i 111 164 208 273 315 335 371 384 395 421 435 504 549 569 585 653 690 789 826 863 869 895 973 1074 1120 1204 1232 1245 1367 1414 1788 2947 3003 3025 3085", "structure_Å": "C1 0.00 0.00 1.58; H2 -0.55 -0.19 2.51; H3 -0.13 1.60 1.67; C4 1.46 -0.30 1.64; O5 2.37 0.70 1.68; C6 1.97 -1.63 1.88; H7 2.96 -1.70 2.35; C8 1.22 -2.87 1.77; C9 1.85 -4.15 1.97; H10 1.20 -4.95 2.32; H11 2.83 -4.13 2.46; O12 -0.13 -2.85 1.60; Ru(s) -0.67 1.33 0.11; Ru(s) -0.73 -1.39 0.16; Ru(s) 1.95 -1.43 -0.28; Ru(s) 1.98 1.31 -0.29; Ru(s) 1.94 -4.16 -0.22; Ru(s) -0.73 -4.17 0.05"}}, "run_times": ["a search for a fragment's poses with the learned potential PET-MAD (68 atoms): 580 s on 16 vCPUs (AMD EPYC).", "a search for a step's saddles with the learned potential PET-MAD (68 atoms): 470 s on 16 vCPUs (AMD EPYC).", "rev-vdW-DF2 search for a saddle and its ends in our DFT code, with the learned potential PET-MAD choosing the steps, 2 runs (68 atoms): 265 to 830 s each on 16 vCPUs (Intel Xeon).", "rev-vdW-DF2 relaxation of a slab in our DFT code (56 atoms): 27 s on 16 vCPUs (AMD EPYC).", "rev-vdW-DF2 single point on a slab in our DFT code, with a search for lower electronic states, 3 runs (56 to 68 atoms): 19 to 398 s each on 16 vCPUs (AMD EPYC, Intel Xeon).", "r²SCAN+rVV10 single point on a slab in our DFT code, with a search for lower electronic states, 2 runs (56 to 68 atoms): 134 to 293 s each on 16 vCPUs (AMD EPYC, Intel Xeon).", "optB88-vdW single point on a slab in our DFT code, with a search for lower electronic states, 2 runs (56 to 68 atoms): 39 to 45 s each on 16 vCPUs (AMD EPYC).", "RPBE single point on a slab in our DFT code, with a search for lower electronic states, 2 runs (56 to 68 atoms): 29 to 65 s each on 16 vCPUs (AMD EPYC, Intel Xeon).", "searches for saddles and their ends with a learned potential, and not DFT (68 atoms): 6 s on one shared H100.", "rev-vdW-DF2 force constants of an adsorbate by finite differences in our DFT code, 2 runs (68 atoms): 357 to 379 s each on 16 vCPUs (AMD EPYC)."]}